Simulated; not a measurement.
{"formula": "RbMoF6", "space_group": "Immm", "property": "magnetic ordering temperature, exchange couplings and magnons", "method": {"name": "r²SCAN+U (U = 2.7 eV on Mo) fit to collinear orders' energies, with a classical Monte Carlo", "program": "The DFT code and UppASD 6.0.2", "known_error": "On oxides and fluorides with a U it was mostly too low, and came within a quarter of the measured ordering temperature for 7 of 9 in our first test but only 1 of 11 in a second, where it gave 0.1 to 2 times the measured one, and it was far too high for a ferromagnetic iodide."}, "notes": ["These values belong to the calculated collinear order, which may well not be the real one, and another order would have others.", "The couplings are from the energies of collinear orders, with the relaxed crystal held. 14 runs were made, in cells of up to 32 atoms. The k-meshes have 12 to 30 points.", "The remaining notes are on the crystal's structure and ground state.", "The gap in r²SCAN+U may be too narrow, but a U on Mo or W can also open a gap in a crystal that is really a metal.", "r²SCAN+U can choose the wrong magnetic order, or give one to a crystal that really has none.", "A U can give moments to a compound with one d electron that really has none, as it does the metal SrVO₃, and VO₂, whose ions really pair.", "With a U, an order of the d orbitals can distort a crystal far more than it really does."], "caution": "The crystal's structure or ground state is in some doubt; see the notes after the results.", "structure": {"cell": {"a": 6.537, "b": 6.775, "c": 9.372}, "sites": [["Rb", "2a", 0, 0, 0], ["Mo", "2c", 0.5, 0.5, 0], ["F", "4i", 0, 0, 0.2964], ["F", "8n", 0.3016, 0.299, 0]], "relaxed_in": "r²SCAN+U (U = 2.7 eV on Mo)", "starting_structure": "a guess, made by putting other elements into another crystal's structure, and relaxing or resizing it with learned potentials"}, "values": {"curie_temperature_K": null}, "ground_state": {"method": "r²SCAN+U", "program": "dft", "energy_above_hull_meV_per_atom": 33, "magnetic_order": "ferromagnetic", "kind_of_order_is_decided_in_this_method": false}, "notes_on_the_results": {"notes": ["They are fitted to E = −Σ J e·e over pairs of unit vectors, so a positive J favours parallel spins. There are 4 couplings, out to 9.4 Å, which take in those of longer bonds. Of the couplings, 1 is too small to tell from none, and taken as none. The fit misses the energies by 0.00 meV per spin, where those energies span 0.01 meV per spin. The spins are Mo 1.0 μB, by the orders' net moments.", "No coupling reaches 0.01 meV, so its spins are as good as free, and there are no values.", "The remaining notes are on the crystal's structure and ground state.", "The crystal's relaxation began in space group Fm-3m with 8 atoms in the primitive cell, and didn't keep that symmetry.", "The crystal lies 33 meV per atom above another structure of this formula, one built by analogy with a form of RbCrF₆, in space group P-1.", "The magnetic order is undecided, since the lowest states are too close to rank with confidence."]}, "run_times": {"this_property": ["r²SCAN+U single point, 12 runs (spin-polarised): from 19 s (16 atoms, 24 k-points) to 63 s (32 atoms, 12 k-points) on 4 vCPUs (Intel Xeon), summing to 6.4 min.", "r²SCAN+U single point, 2 runs (32 atoms, 16 k-points, spin-polarised): 16 s each on 16 vCPUs (Intel Xeon).", "Together these used 34 vCPU-minutes."]}}